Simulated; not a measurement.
{"title": "HCl splitting its H–Cl bond, from starts over AlCl₂ and O, on bare α-Al₂O₃(1-102) (after 2 HCl)", "sort": "a cation's further halogenation", "process": "chemical etching, by neutral molecules or atoms in a vacuum, with no ions, light or solvent", "equation": "*AlCl₂ + HCl(g) → *AlCl₂–Cl + H (on 1 Cl)", "notation": "A star marks an atom that is bound to the rest of the solid, a dot a dangling bond, and (g) one molecule or atom in the gas. A cation is written with every halogen that touches it, shared ones included, and without its other anions, so that isn't its valence.", "surface": "bare α-Al₂O₃(1-102). The surface had already been through *Al + *O + HCl(g) → *Al–Cl + *O–H. Then came *AlCl + *O + HCl(g) → *AlCl–Cl + *O–H. Each earlier step gave the lowest such product that a search found, whatever its barrier. A freer search of one of those steps ended with another bond broken, and the search for this step didn't start from that form, whatever its energy.", "molecules": ["HCl, hydrogen chloride"], "series": [{"series": "A molecule parts over two of the surface's atoms (the etchant: HCl; the proton's relay: none; the earlier steps: 2 × HCl on one cation; the atoms to which its halves are drawn: a cation and O)", "what_changes": "the surface and its site", "here": "bare α-Al₂O₃(1-102); Al and O"}, {"series": "A molecule parts over two of the surface's atoms (the etchant: HCl; the proton's relay: none; the surface: bare α-Al₂O₃(1-102); the atoms to which its halves are drawn: Al and O; the earlier steps' gas: HCl)", "what_changes": "the number of earlier steps on that atom", "here": "2"}, {"series": "A molecule parts over two of the surface's atoms (the etchant: HX; the proton's relay: none; the surface: bare α-Al₂O₃(1-102); the earlier steps: 2 × HX on one Al; the atoms to which its halves are drawn: Al and O)", "what_changes": "the halogen X", "here": "Cl"}], "method": {"slab": "The slab was cut from the bulk crystal, with 3 layers of five planes, of which the lowest is held. Its back is bare and relaxed. For this record DFT relaxed all but the 50 held atoms of the slab's 154 (Al₆₀H₂O₉₀Cl₂), in a periodic cell of 10.80 by 11.29 Å at 87° (1.22 nm²) that is 27.5 Å high. The cell's sides and the held atoms' places were set beforehand, with our DFT code, another plane-wave PAW code.", "dft": "Plane-wave PAW DFT in VASP 6.6.1, with a cutoff of 500 eV, the Γ point alone, Gaussian smearing of 0.01 eV and a dipole correction. Each gas is one molecule in a box, at the same cutoff. The PAW datasets are VASP's Al, Cl_h, H_GW and O_GW_new, whose projectors are applied in real space on slabs. Structures were converged on r²SCAN+rVV10's own forces, to 0.03 eV/Å unless a doubt says otherwise, by our optimiser, in which a learned potential only chooses the next point. Each energy is then a single point from a fresh start, with its total moment held at a whole number. Where a closed shell on a slab had orbitals that polarise easily, or a narrow gap, a start with opposed moments was tried too, and a triplet if that won, if the gap was narrow or, in r²SCAN+rVV10, if one atom had filled and empty levels close together. A molecule with a small gap was tried at other total moments. Other methods began from r²SCAN+rVV10's moments, and on a slab kept an open shell's total. The lowest state is given, and that search can miss a lower one. The values in HSE06-D3(BJ), rev-vdW-DF2 and RPBE are such single points on r²SCAN+rVV10's structures, and not those methods' own minima or saddles. RPBE has no dispersion term, so can put a state that dispersion binds, as it does a large adsorbed molecule, far too high. Short launches in RPBE start each run, seed its spins, and print the charges of r²SCAN+rVV10's orbitals, which they then hold still. Their energies and forces, of which VASP can warn, aren't used. HSE06's exact exchange is on VASP's coarser grid (PRECFOCK = Fast), which by an estimate puts about 1% of such cases off by 0.02 to 0.05 eV, or over 10% of a small value.", "search": "Paths were searched with the potential PET-MAD (PET-MAD-S 1.6, learned from r²SCAN without spin), with D3(BJ) added. From 4 choices of reacting atoms it relaxed 111 poses with the bonds half made, tried to climb from 8 of them to saddles, and drove the bonds from 26 other starts, and found 6 paths, repeats included. The choices were of these sorts: over two bonded atoms; over two atoms that aren't bonded. One of the lowest paths was then tried in DFT. Each saddle has a negative curvature in DFT, and was followed down on both sides. A lower path, or another reaction altogether, may exist. Any barrier between the gas and the path's start wasn't searched for in DFT. Beside those counts, a second search from 23 new starts, with another learned potential, offered DFT no further path.", "zero_point_terms": "They are harmonic, from the vibrations of 11 atoms at and around the reacting bonds, with all the others held. DFT's are from central differences of 0.03 Å, which soften the turning of an X–H, so that a free H₂'s or HF's reads up to about 200i cm⁻¹. "}, "known_errors": ["This sort of step hasn't been checked against measurements. Where 17 saddles from the same search were set against experiments, mostly for small molecules on silicon and metals, r²SCAN+rVV10's energy from the gas was off by 0.38 eV on average (70% of their mean size), and too low in 16. These checks, and any counts of repeated searches, are from calculations in our DFT code, another code. The quickest 26 of 28 steps that were searched afresh in both codes had the same sort of outcome, though in one a search found only a part of the path. Their r²SCAN+rVV10 barriers and other energies differed by a mean 0.018 eV (under 2%), and by at most 0.05 eV but for two reaction energies (0.13 and 0.28 eV), whose searches probably found different products. The other 2 weren't compared.", "In a random 44 steps with a whole barrier, a harder search from another seed moved that by a mean 0.04 eV (3%), and lowered no highest saddle by over 0.05 eV, but in two it found only a barrier 0.3 or 0.5 eV (5 or 48%) higher. Of eight with a partial or stray path, it lowered one by 1.05 eV (75% of those barriers' mean). Of 11 with no barrier, it gave a saddle in one. ", "Energies are electronic ones, extrapolated to no smearing, with no zero-point, thermal or entropy terms and no spin–orbit coupling. They hold for this slab and coverage, and the slab's size wasn't varied for this case.", "A surface that earlier steps prepared may not be in its lowest form. "], "doubts": ["Some of these results are doubtful; see the notes after them."], "reacting_bonds": {"mechanism_searched": "The molecule's Cl goes to Al. Its H is drawn towards O, but may end elsewhere.", "site_and_mechanism": "over two bonded atoms", "bonds_to_form": ["Al131–Cl155"], "bonds_to_break": ["Cl155–H156"], "pairs_that_the_search_drew_together": ["O121–H156"], "bonds_free_to_break_or_stay": ["Al131–O121"]}, "outcome": "One saddle was found on the path. The reacting atom loses a halogen on the way, so the path doesn't end in the named product.", "values": [{"quantity": "barrier, on a path to another product", "definition": "The energy of the saddle less that of the path's start.", "eV": {"r²SCAN+rVV10": 0.78, "HSE06-D3(BJ)": 0.8, "rev-vdW-DF2": 0.72, "RPBE": 0.64}, "agreement": "The slab's 3 methods with dispersion span 0.08 eV, or 10% of r²SCAN+rVV10's value.", "zero_point_term_to_add_eV": {"r²SCAN+rVV10": -0.05}}, {"quantity": "saddle's energy from the gas, on a path to another product", "definition": "The energy of the saddle less that of the reactants apart. It's negative where the saddle lies below the gas's level.", "eV": {"r²SCAN+rVV10": 0.04, "HSE06-D3(BJ)": 0.08, "rev-vdW-DF2": 0.07, "RPBE": 0.45}, "agreement": "The slab's 3 methods with dispersion agree on the sign, and span 0.04 eV. RPBE, without dispersion, has the same sign as r²SCAN+rVV10.", "zero_point_term_to_add_eV": {"r²SCAN+rVV10": 0.0}}, {"quantity": "reverse barrier, with further reactions"}, {"quantity": "adsorption energy", "definition": "The energy of the path's start less that of the reactants apart. It's negative where the gas binds, before it reacts. Only places near the reacting sites were searched.", "eV": {"r²SCAN+rVV10": -0.73, "HSE06-D3(BJ)": -0.72, "rev-vdW-DF2": -0.65, "RPBE": -0.19}, "agreement": "The slab's 3 methods with dispersion agree on the sign, and span 0.08 eV, or 11% of r²SCAN+rVV10's value. RPBE, without dispersion, has the same sign as r²SCAN+rVV10.", "zero_point_term_to_add_eV": {"r²SCAN+rVV10": 0.04}}, {"quantity": "reaction energy, with further reactions"}], "states": {"about": "All of these are r²SCAN+rVV10's, unless a key names another method. An atom's number is its place in the cell, and a bonded neighbour is any atom within about 1.3 times the sum of the covalent radii, which at a saddle can be a mere contact. Energies count from the surface before the step, with any arriving gas far away. An imaginary wavenumber is from DFT's curvature along a direction that the optimiser's model gave, so its size is roughly a lower limit. Stiff vibrations are the harmonic ones above 1300 cm⁻¹, of the atoms around the reacting bonds alone. A slab's gap and edges are those of the whole thin slab at its k-points, surface states and underside included, so they aren't the material's own. Where a molecule has no bound empty level, its LUMO is a state of its box. The dipole is the whole cell's, and is positive where its positive end is on top. Bader's charges are from VASP's smooth valence density, in basins that critic2 found, and in tests lay up to 0.23 e from those of our DFT code (about 6% of Si's, and 10% of H's). ", "in_order": [{"state": "the surface before the step", "is": "a minimum", "lengths_Å": {"Al131–O121": 1.83}, "bonded_neighbours_Å": {"O121": "Al131 1.83, Al117 1.89, Al138 1.95, Al113 1.98", "Al131": "O141 1.78, O121 1.83, O147 1.93, Cl153 2.19, Cl151 2.41"}, "bader_charges_e": {"O121": -1.68, "Al131": 2.46}, "gap_eV": {"r²SCAN+rVV10": 4.82, "HSE06-D3(BJ)": 5.81}, "band_edges_from_the_vacuum_eV": {"r²SCAN+rVV10": {"highest_filled": -6.93, "lowest_empty": -2.11}, "HSE06-D3(BJ)": {"highest_filled": -7.75, "lowest_empty": -1.94}}, "dipole_e_Å": -0.22}, {"state": "the arriving gas", "is": "a molecule of HCl", "lengths_Å": {"Cl155–H156": 1.28}, "stiff_vibrations_per_cm": [2979], "bonded_neighbours_Å": {"Cl155": "H156 1.28", "H156": "Cl155 1.28"}, "bader_charges_e": {"Cl155": -0.3, "H156": 0.3}, "homo_lumo_gap_eV": {"r²SCAN+rVV10": 7.79, "HSE06-D3(BJ)": 8.3}}, {"state": "the path's start", "is": "a minimum", "energy_eV": -0.73, "lengths_Å": {"Al131–Cl155": 4.88, "Cl155–H156": 1.34, "O121–H156": 4.23, "Al131–O121": 1.83}, "stiff_vibrations_per_cm": [2202], "bonded_neighbours_Å": {"O121": "Al131 1.83, Al117 1.90, Al138 1.95, Al113 2.00", "Al131": "O141 1.78, O121 1.83, O147 1.89, Cl153 2.22, Cl151 2.41", "Cl155": "H156 1.34, Al137 2.44", "H156": "Cl155 1.34"}, "bader_charges_e": {"O121": -1.68, "Al131": 2.46, "Cl155": -0.47, "H156": 0.41, "sum over the atoms from the gas": -0.06}, "gap_eV": {"r²SCAN+rVV10": 4.82, "HSE06-D3(BJ)": 5.81}, "dipole_e_Å": -0.15, "other_bonds_since_the_reactants": "Al137–Cl155 formed"}, {"state": "the saddle", "is": "a saddle", "energy_eV": 0.04, "lengths_Å": {"Al131–Cl155": 2.81, "Cl155–H156": 1.43, "O121–H156": 3.86, "Al131–O121": 1.92}, "angles_deg": {"H156–Cl155–Al131": 60, "O121–Al131–Cl155": 95}, "stiff_vibrations_per_cm": [1402], "bonded_neighbours_Å": {"O121": "Al117 1.89, Al131 1.92, Al138 1.93, Al113 2.01", "Al131": "O141 1.79, O147 1.86, O121 1.92, Cl153 2.33, Cl151 2.36, Cl155 2.81", "Cl155": "H156 1.43, Al131 2.81", "H156": "Cl155 1.43"}, "bader_charges_e": {"O121": -1.67, "Al131": 2.47, "Cl155": -0.55, "H156": 0.41, "sum over the atoms from the gas": -0.14}, "gap_eV": {"r²SCAN+rVV10": 4.82, "HSE06-D3(BJ)": 5.82}, "dipole_e_Å": -0.33}, {"state": "the path's end", "is": "a minimum", "energy_eV": -0.34, "lengths_Å": {"Al131–Cl155": 2.22, "Cl155–H156": 2.39, "O121–H156": 4.62, "Al131–O121": 1.84}, "stiff_vibrations_per_cm": [2737], "bonded_neighbours_Å": {"O121": "Al131 1.84, Al117 1.89, Al138 1.95, Al113 1.98", "Al131": "O141 1.78, O121 1.84, O147 1.91, Cl155 2.22, Cl151 2.40", "Cl155": "Al131 2.22", "H156": "Cl153 1.30"}, "bader_charges_e": {"O121": -1.68, "Al131": 2.46, "Cl155": -0.79, "H156": 0.35, "sum over the atoms from the gas": -0.45}, "gap_eV": {"r²SCAN+rVV10": 4.81, "HSE06-D3(BJ)": 5.81}, "dipole_e_Å": -0.21, "other_bonds_since_the_reactants": "Cl153–H156 formed, and Al131–Cl153 parted"}]}, "structures": {"about": "Positions in Å of the reacting groups and the atoms that hold them, with the vacuum along +z. The minima and saddles are r²SCAN+rVV10's. The slab is periodic in its plane, so two bonded atoms may be printed a cell apart.", "the path's start": "Al113 5.31 0.15 13.33; Al117 4.62 3.50 13.20; O121 4.81 1.89 14.19; Al131 3.90 2.47 15.67; Al137 4.18 -2.53 14.72; Al138 6.67 2.16 14.71; O141 2.21 2.63 15.12; O147 4.11 4.24 15.04; Cl151 5.99 2.82 16.80; Cl153 3.48 1.05 17.33; Cl155 3.47 -2.20 17.04; H156 3.31 -0.87 17.02", "the saddle": "Al113 5.31 0.18 13.35; Al117 4.62 3.50 13.23; O121 4.81 1.91 14.24; Al131 3.90 2.59 15.79; Al137 4.21 -2.54 14.59; Al138 6.66 2.15 14.72; O141 2.25 2.58 15.09; O147 4.11 4.28 15.05; Cl151 6.01 2.69 16.83; Cl153 3.06 3.00 17.92; Cl155 3.87 0.13 17.14; H156 3.49 1.33 17.83", "the path's end": "Al113 5.31 0.17 13.33; Al117 4.62 3.51 13.21; O121 4.82 1.89 14.18; Al131 3.91 2.46 15.67; Al137 4.20 -2.54 14.59; Al138 6.67 2.17 14.72; O141 2.22 2.63 15.13; O147 4.12 4.24 15.02; Cl151 5.99 2.86 16.80; Cl153 2.55 4.01 18.18; Cl155 3.62 0.81 17.12; H156 2.68 2.72 18.19"}, "notes_on_the_results": {"doubts": ["By the path's end, Al131–Cl153 parted too. The search didn't ask for that, and the energies include it."]}, "run_times": ["search for the lowest product with the learned potential PET-MAD and D3(BJ), 4 runs (152 to 156 atoms): 399 to 539 s each on 16 vCPUs (AMD EPYC).", "r²SCAN+rVV10 relaxation in VASP, with the learned potential PET-MAD choosing the steps, 9 runs (150 to 156 atoms): 339 to 999 s each on 32 vCPUs (AMD EPYC).", "r²SCAN+rVV10 single point in VASP, after a rough start in RPBE, 12 runs (150 to 156 atoms): 209 to 486 s each on 32 vCPUs (AMD EPYC, Intel Xeon).", "r²SCAN+rVV10 relaxation of a molecule in VASP, with the learned potential PET-MAD choosing the steps (2 atoms): 57 s on 8 vCPUs (AMD EPYC).", "r²SCAN+rVV10 single point of a molecule in VASP, after a rough start in RPBE (2 atoms): 91 s on 8 vCPUs (AMD EPYC).", "relaxations with the learned potential PET-MAD and D3(BJ) (154 atoms): 441 s on 8 vCPUs (AMD EPYC).", "search for the step's paths with the learned potential PET-MAD and D3(BJ) (156 atoms): 7,885 s on 16 vCPUs (AMD EPYC).", "starts for a second search with the learned potential PET-MAD and D3(BJ) (156 atoms): 379 s on 8 vCPUs (AMD EPYC).", "searches for saddles and their ends with a learned potential, and not DFT (156 atoms): 54 s on one shared H100.", "r²SCAN+rVV10 search for saddles and their ends in VASP, with the learned potential PET-MAD choosing the steps (156 atoms): 2,101 s on 32 vCPUs (Intel Xeon).", "rev-vdW-DF2 single point of a molecule in VASP, after a rough start in RPBE (2 atoms): 48 s on 8 vCPUs (AMD EPYC).", "RPBE single point of a molecule in VASP, after a rough start in RPBE (2 atoms): 26 s on 8 vCPUs (AMD EPYC).", "HSE06-D3(BJ) single point of a molecule in VASP, after a rough start in RPBE (2 atoms): 37 s on 8 vCPUs (AMD EPYC).", "rev-vdW-DF2 single point in VASP, after a rough start in RPBE, 4 runs (154 to 156 atoms): 287 to 374 s each on 16 vCPUs (AMD EPYC, Intel Xeon).", "RPBE single point in VASP, after a rough start in RPBE, 4 runs (154 to 156 atoms): 248 to 281 s each on 16 vCPUs (AMD EPYC, Intel Xeon).", "HSE06-D3(BJ) single point in VASP, after a rough start in RPBE, 4 runs (154 to 156 atoms): 385 to 694 s each on 32 vCPUs (AMD EPYC, Intel Xeon).", "r²SCAN+rVV10 force constants by finite differences in VASP, 4 runs (154 to 156 atoms): 6,169 to 7,248 s each on 32 vCPUs (AMD EPYC, Intel Xeon).", "r²SCAN+rVV10 force constants by finite differences in VASP (2 atoms): 359 s on 8 vCPUs (AMD EPYC)."]}